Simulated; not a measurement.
{"formula": "Hf3TiSi4", "space_group": "Pm", "property": "Bader charges", "method": {"name": "r²SCAN, with Bader's analysis of the density", "program": "our DFT code", "known_error": "In our tests on over 100 crystals, our DFT code's and VASP's mean charges of an element differed by 0.01 e in the median, and by about 0.3 e at most, in perchlorates, where our DFT code's match a calculation with all the electrons."}, "notes": ["Sites are numbered by element in the order of the structure's list, and are given only where an element's atoms differ by 0.05 e or more.", "A Bader charge is not an oxidation state: in a salt it's usually smaller, and in an alloy it also counts how the atoms share the space.", "Our own script averages the atoms' charges, and gives any maximum of the density on a bond between two like atoms of a non-metal or metalloid to those atoms.", "Electrons between the atoms, as in an electride, count as an atom's unless the density has a maximum there.", "The values leave out spin–orbit coupling."], "structure": {"cell": {"a": 5.18, "b": 3.734, "c": 6.791, "beta": 90.43}, "sites": [["Hf", "1a", 0, 0, 0], ["Hf", "1a", 0.2456, 0, 0.4992], ["Hf", "1b", 0.499, 0.5, 0.8507], ["Ti", "1b", 0.7484, 0.5, 0.3504], ["Si", "1a", 0.5194, 0, 0.1404], ["Si", "1a", 0.7334, 0, 0.6218], ["Si", "1b", 0.0082, 0.5, 0.7144], ["Si", "1b", 0.2336, 0.5, 0.2207]], "relaxed_in": "r²SCAN", "starting_structure": "a calculated one from the Open Quantum Materials Database"}, "values": {"mean_charges_e": {"Hf": 1.36, "Ti": 1.26, "Si": -1.34}, "charges_of_unlike_sites_e": {"Si1": -1.32, "Si2": -1.3, "Si3": -1.37, "Si4": -1.35}, "mean_basin_volumes_Å3": {"Hf": 14.4, "Ti": 11.1, "Si": 19.2}}, "ground_state": {"method": "r²SCAN", "program": "our DFT code", "energy_above_hull_meV_per_atom": 15, "magnetic_order": "none"}, "run_times": {"this_property": ["Our DFT code, r²SCAN single point with Bader charges (8 atoms, 660 k-points): 25 s on 16 vCPUs (AMD EPYC)."]}}